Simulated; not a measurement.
{"property": "XPS core-level shifts at a defect", "host": "SiGe, ordered as zinc blende (the real alloy is random)", "formula": "SiGe", "space_group": "F-43m", "defect": "an interstitial H next to an interstitial O", "symbol": "H_i–O_i(-1)", "charge": -1, "series": ["Core-level shifts of O in SiGe, ordered as zinc blende (the real alloy is random)", "Core-level shifts of the host's atoms around an interstitial guest next to an interstitial H in SiGe, ordered as zinc blende (the real alloy is random)"], "method": "Every value is calculated by DFT, and not measured, in the plane-wave PAW program VASP 6.6.1. The cell has 216 sites, on a lattice from r²SCAN in our DFT code, with one mean-value k-point, a cutoff of 410 eV, a finer grid for the density than usual and the PAW files Ge_GW, H, O and Si_GW. The Ge that gets a hole has Ge_d_GW instead, whose d shell is in the valence, both with the hole and without, but not in the relaxation or the table of atoms. The start is the lowest state of this charge in an earlier search of many sites, shapes and spins, in r²SCAN and HSE06. Its relaxation is in the meta-GGA r²SCAN, as a closed shell. That state's bonds, charges and core levels are used to choose at most three atoms, within 5.5 Å of the defect. On that structure, r²SCAN, the screened hybrid HSE06 and the GGA PBEsol give each one's binding energy as the difference of two total energies (ΔSCF), without and with a whole core hole. Its electron leaves the cell, the valence electrons relax, and the atoms and the other core electrons are held. The hole has no spin, and there is no spin–orbit coupling. Such an energy holds a constant of the PAW file, so only its shift is given, from a reference in the same supercell. Our own code aligns each cell with the perfect one by its far atoms' core levels, and takes out the potential of a charged defect's images, as Kumagai and Oba's point charges (Phys. Rev. B 89, 195205) in the crystal's calculated static permittivity. Bader charges are from critic2, with the smooth valence density summed in the whole density's basins, so they can differ from all-electron ones. The warm-ups start from neutral atoms' density, which in a charged cell draws a harmless warning from VASP's mixer (BRMIX).", "definitions": "A positive shift is to a higher binding energy. It's that between two peaks of one sample, with one Fermi level, in the limit of few defects. A defect that moves the Fermi level also moves all the peaks together, which isn't counted. A charged defect's own potential is counted, with no screening by free carriers or by a nearby defect of the other sign. The initial-state part is from the Kohn–Sham core level in the ground state, and the screening part is the rest, which is negative where the electrons screen the hole better than at the reference. The final state is the one that an SCF with a closed shell reached, and there are no satellites, widths or intensities. Few atoms lie beside a dilute defect, so a shift doesn't show that its peak could be seen. A small v is a vacancy.", "lab_check": "This method missed its lab check, whose mark was a mean miss of 25%. On 36 shifts of a host's atom with one or two known bonds changed, r²SCAN's mean miss was 0.63 eV, or 56% of the measured shifts' mean size (59% in HSE06 and 52% in PBEsol). Of the 34 that were measured at 0.3 eV or more, it gave 33 the right sign and 1 almost no shift, but it gave the smaller shift of Si–H in silicon the wrong sign. All are lines of O, C, Si, Ge or As, so no metal's line was checked, and none was measured at a lone defect in a bulk crystal. They are of the same bond at a surface, at an interface or in a film, where its strain, screening and charge differ. Our shift was too large in 13 of the 14 where our defect was charged (mostly O–H), and too small in 15 of the 22 where it was neutral. On 6 shifts between two forms of a guest, mostly in heavily doped or implanted samples, r²SCAN's mean miss was 2.55 eV (89%), with every sign right. Most of that miss is from two shifts in SiO₂ between forms of opposite charge, which it made about 2.5 times too large.", "known_error": "In our tests in r²SCAN, a cell about twice as large moved 35 shifts at 16 charged defects by a mean 0.02 eV (1.5% of their mean size) and at most 0.08, and 12 shifts at 6 neutral ones by a mean 0.04 eV (6%) and at most 0.15, at a deep defect in silicon. A cutoff of 600 eV with harder PAW files for the light elements moved 20 shifts by a mean 0.01 eV (0.7%). Like atoms' core levels in the perfect cells differ by up to 0.04 eV, and mostly by under 0.01, so a shift of under 0.1 eV means little. Searching 61 defects again, with three times the random moves, found a lower state at 7 of their 183 stable charges (4%).", "notes": ["H has no core level.", "With one k-point, atoms that should be alike beside a deep defect in silicon can differ in their places and shifts, and the most shifted of them is the one given. This host's narrow gap probably gives it the same error.", "In our tests on a few gas molecules, the frozen core of this PAW file for Si made Si 2p shifts about 10% larger than all-electron ΔSCF's in PySCF with bonds to F or Cl, and about 20% with bonds to O."], "lines": [{"line": "O 1s", "atom": "O1", "which": "the defect's own O", "neighbours_in_r²SCAN": "1 Si at 1.64 Å and 1 Ge at 1.83 Å", "against": "the line of O_i(0) in the same crystal", "shift_eV": {"r²SCAN": -0.5, "HSE06": -0.5, "PBEsol": -0.42}, "agreement_between_methods": "The three methods agree on the sign. They span 0.08 eV, or 17% of their mean size.", "parts_in_r²SCAN_eV": {"initial_state": -0.32, "screening": -0.18}, "alignment_and_images_included_in_r²SCAN_eV": -0.18, "reference_sites_in_r²SCAN": [{"neighbours": "1 Si at 1.61 Å and 1 Ge at 1.80 Å"}]}, {"line": "Si 2p", "atom": "Si3", "which": "the Si whose bonds the defect changes most, or one of several such, which is on or near a site of its own, 1.6 Å from the nearest part of the defect", "neighbours_in_r²SCAN": "1 H at 1.59 Å, 1 O at 1.64 Å and 3 Ge at 2.36 to 2.58 Å", "against": "the line of Si in the perfect crystal", "shift_eV": {"r²SCAN": -0.18, "HSE06": -0.2, "PBEsol": -0.22}, "agreement_between_methods": "The three methods agree on the sign. They span 0.04 eV, or 20% of their mean size.", "parts_in_r²SCAN_eV": {"initial_state": -0.54, "screening": 0.36}, "alignment_and_images_included_in_r²SCAN_eV": -0.17, "reference_sites_in_r²SCAN": [{"neighbours": "4 Ge at 2.40 Å", "Bader_charge_e": 0.35}]}, {"line": "Ge 2p", "atom": "Ge4", "which": "the Ge whose bonds the defect changes most, or one of several such, which is on or near a site of its own, 1.8 Å from the nearest part of the defect", "neighbours_in_r²SCAN": "1 O at 1.83 Å and 3 Si at 2.36 to 2.37 Å", "against": "the line of Ge in the perfect crystal", "shift_eV": {"r²SCAN": -0.1, "HSE06": -0.09, "PBEsol": -0.11}, "agreement_between_methods": "The three methods don't settle the sign, as at least one is within 0.1 eV of zero. They span 0.02 eV.", "parts_in_r²SCAN_eV": {"initial_state": -0.25, "screening": 0.15}, "alignment_and_images_included_in_r²SCAN_eV": -0.17, "reference_sites_in_r²SCAN": [{"neighbours": "4 Si at 2.40 Å", "Bader_charge_e": -0.35}]}], "structure_in_r²SCAN": {"shape": "One O lies between the sites, with 1 Si at 1.64 Å and 1 Ge at 1.83 Å. One H lies between the sites, with 1 Si at 1.59 Å. Those two atoms are 2.35 Å apart.", "largest_force_eV_per_Å": 0.03, "triplet_above_the_closed_shell_at_this_structure_and_k_point_eV": 1.03, "references": {"O_i(0)": "One O lies between the sites, with 1 Si at 1.61 Å and 1 Ge at 1.80 Å. Of the host's other atoms, these have drawn apart: Ge–Si from 2.40 to 3.29 Å."}, "primitive_cell_Å": ["2.7734 -2.7734 0.0000", "-2.7734 0.0000 -2.7734", "2.7734 2.7734 0.0000"], "supercell_matrix": [[3, 6, 3], [3, 0, 3], [3, 0, -3]], "nearest_image_Å": 16.6}, "run_times": ["r²SCAN relaxation in VASP, with core levels and a triplet's single point, 2 runs (217 to 218 atoms): 1,887 to 3,457 s each on 16 vCPUs (AMD EPYC).", "r²SCAN relaxation of the perfect cell in VASP, with core levels (216 atoms): 697 s on 16 vCPUs (AMD EPYC).", "r²SCAN single point in VASP, and its Bader charges in critic2, 3 runs (216 to 218 atoms): 859 to 1,394 s each on 16 vCPUs (AMD EPYC, Intel Xeon).", "r²SCAN single points without a core hole and with each, in VASP, from a semilocal warm-up, 5 runs (216 to 218 atoms): 925 to 3,706 s each on 16 vCPUs (AMD EPYC, Intel Xeon).", "HSE06 single point without a core hole, in VASP, from a semilocal warm-up, 5 runs (216 to 218 atoms): 1,631 to 2,686 s each on 16 vCPUs (AMD EPYC, Intel Xeon).", "HSE06 single point with a core hole, in VASP, from a semilocal warm-up, 6 runs (216 to 218 atoms): 1,538 to 2,767 s each on 16 vCPUs (AMD EPYC).", "PBEsol single points without a core hole and with each, in VASP, from a semilocal warm-up, 5 runs (216 to 218 atoms): 280 to 1,239 s each on 16 vCPUs (AMD EPYC, Intel Xeon).", "PBEsol single point without a core hole, in VASP, from a semilocal warm-up (216 atoms): 227 s on 16 vCPUs (Intel Xeon)."]}